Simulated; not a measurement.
{"formula": "CuCdAlS3", "space_group": "Cm", "property": "lattice thermal conductivity", "of": {"temperature_K": 600}, "method": {"name": "the phonons' Boltzmann equation with three-phonon, four-phonon and isotope scattering, and wave-like tunnelling between branches, on forces from r²SCAN", "program": "The DFT code, phono3py 4.13 and FourPhonon 1.3, with our own scripts for the force constants", "known_error": "In our test of r²SCAN near 300 K on 7 crystals with such strongly damped phonons, it was typically a factor of 1.4 from the measured value, and mostly too low."}, "notes": ["The crystal is taken as perfectly ordered, and any mixing of its elements on one kind of site, as in a solid solution, would usually lower the conductivity, and greatly if their masses differ widely.", "The conductivity is a mean over directions, for the perfect lattice as it is at 0 K, whether or not that survives to this temperature.", "The force constants were fitted to the forces in 244 randomly displaced supercells, with Born charges found by perturbation theory with r²SCAN.", "The strongest bonds set the cubic forces' share, which says little of a loosely held atom.", "The carriers' medians are weighted by the heat that each mode carries, and that of the free path needn't be the product of the other two. These medians follow whichever modes still carry the heat, so more scattering can raise them.", "Branches are counted from the lowest at each wavevector.", "The phonons' mesh has 2,210 wavevectors, and a listed mode's share of the heat is that of all its equivalent wavevectors together. The modes nearest Γ also stand for the longer waves that the mesh misses, so their shares, and those of the lowest frequencies, depend on the mesh. The four-phonon rates are sampled at random, so the lifetime and share of a mode that is scattered mostly that way can be far off.", "Tunnelling between branches is in the conductivity, and is left out of the shares of the heat and of the medians.", "The grains' walls are taken to scatter every phonon. The values by axis within one grain have the bulk crystal's tunnelling.", "An element's sites are numbered in the order in which the structure lists them.", "Wavevectors q are in the reciprocal axes of the conventional cell.", "The remaining notes are on the crystal's structure and ground state.", "r²SCAN puts Cu's and Ag's filled d levels too high, so such a compound's gap is typically 0.6 to 1.1 eV too narrow, and can close."], "caution": "Some of these results are doubtful; see the notes after them.", "values": {"conductivity_W_per_m_K": 2.5, "conductivity_by_axis_W_per_m_K": {"a": 2.2, "b": 3.0, "c": 2.2}, "principal_conductivities_W_per_m_K": [2.1, 2.3, 3.0], "isotopically_pure_conductivity_W_per_m_K": 2.5, "conductivity_in_100_nm_grains_W_per_m_K": 1.5, "conductivity_by_axis_within_one_100_nm_grain_W_per_m_K": {"a": 1.2, "b": 2.1, "c": 1.1}, "frequency_below_which_heat_is_carried_in_100_nm_grains_cm-1": {"50%": 43, "90%": 166}, "percent_of_heat_by_the_lowest_three_branches_in_100_nm_grains": 76, "lattice_thermal_diffusivity_mm2_per_s": 1.3, "isochoric_heat_capacity_MJ_per_m3_K": 1.96, "heat_carriers": {"median_free_path_nm": 70, "median_speed_km_per_s": 2.6, "median_lifetime_ps": 21, "percent_of_heat_capacity_that_carries_half_the_heat": 0.32}, "frequency_below_which_heat_is_carried_cm-1": {"50%": 32, "90%": 131}, "percent_of_heat_by_frequency_cm-1": {"0 to 20": 19, "20 to 40": 44, "40 to 60": 21, "60 to 80": 4, "80 to 100": 1, "100 to 120": 1, "120 to 140": 2, "140 to 160": 2, "160 to 180": 1, "180 to 200": 0, "over 200": 5}, "percent_of_heat_by_branch": {"1": 34, "2": 35, "3": 17, "4": 2, "5": 0, "6": 1, "7 to 18": 11}, "modes_that_carry_the_most_heat": [{"branch": 2, "at": "q = (0, 0, 1/13)", "equivalent_wavevectors": 2, "frequency_cm-1": 15, "speed_km_per_s": 2.8, "lifetime_ps": 210, "percent_of_heat": 3.7}, {"branch": 2, "at": "q = (0, 1/17, 0)", "equivalent_wavevectors": 2, "frequency_cm-1": 17, "speed_km_per_s": 3.3, "lifetime_ps": 100, "percent_of_heat": 2.7}, {"branch": 2, "at": "q = (0, 1/17, 1/13)", "equivalent_wavevectors": 4, "frequency_cm-1": 21, "speed_km_per_s": 3.5, "lifetime_ps": 50, "percent_of_heat": 2.5}, {"branch": 3, "at": "q = (0, 0, 1/13)", "equivalent_wavevectors": 2, "frequency_cm-1": 27, "speed_km_per_s": 5.3, "lifetime_ps": 32, "percent_of_heat": 2.0}, {"branch": 3, "at": "q = (0, 1/17, 0)", "equivalent_wavevectors": 2, "frequency_cm-1": 27, "speed_km_per_s": 5.0, "lifetime_ps": 33, "percent_of_heat": 2.0}, {"branch": 1, "at": "q = (1/5, 0, −1/13)", "equivalent_wavevectors": 2, "frequency_cm-1": 13, "speed_km_per_s": 2.3, "lifetime_ps": 150, "percent_of_heat": 2.0}, {"branch": 2, "at": "q = (1/5, 0, −1/13)", "equivalent_wavevectors": 2, "frequency_cm-1": 15, "speed_km_per_s": 2.6, "lifetime_ps": 120, "percent_of_heat": 1.9}, {"branch": 3, "at": "q = (1/5, 0, 0)", "equivalent_wavevectors": 2, "frequency_cm-1": 30, "speed_km_per_s": 5.0, "lifetime_ps": 30, "percent_of_heat": 1.9}], "heat_capacity_weighted_anharmonic_linewidth_percent_of_frequency": 7.1, "cubic_forces_at_classical_thermal_displacements_percent_of_harmonic": 29, "four_phonon_percent_of_heat_carrying_phonons_scattering": 29, "tunnelling_percent_of_conductivity": 7}, "structure": {"cell": {"a": 12.811, "b": 3.834, "c": 5.531, "beta": 115.36}, "sites": [["Cu", "2a", 0, 0, 0], ["Cd", "2a", 0.331, 0, 0.3161], ["Al", "2a", 0.6573, 0, 0.632], ["S", "2a", 0.1497, 0, 0.8632], ["S", "2a", 0.5083, 0, 0.2315], ["S", "2a", 0.8283, 0, 0.6111]], "relaxed_in": "r²SCAN", "starting_structure": "a calculated one, made by putting other elements into a structure from the Materials Project or the Crystallography Open Database and relaxing it with the learned potential PET-OMat"}, "ground_state": {"method": "r²SCAN", "program": "dft", "energy_above_hull_meV_per_atom": 28, "magnetic_order": "none"}, "notes_on_the_results": {"notes": ["The direction of the lowest principal value lies 28° from a.", "The conductivity would be 43% higher without four-phonon scattering, and unchanged in the relaxation-time approximation.", "Our own correction for the longest sound waves, which phono3py's mesh samples poorly, gives 15% of the conductivity.", "Tunnelling isn't calculated again for the mean values without four-phonon scattering, with one isotope of each element and in grains, but is held at 0.16 W/(m K).", "By the fitted force constants, the lowest optical mode at Γ is 60 cm⁻¹, moving the atoms mostly along b, with 41% of its kinetic energy on Cd, 40% on Cu and 18% on S (13% on S2); and the lowest mode of the waves that double the cell, at the zone-boundary point q = (1, 0, 0), is 41 cm⁻¹, moving the atoms mostly along b, with 71% of its kinetic energy on Cd and 20% on S (13% on S3).", "At 600 K its phonons are strongly damped. Heat then also shifts their frequencies, which is left out, and can change the value by a third or more.", "A separate calculation of its harmonic spectrum, by frozen waves, found no imaginary mode at its own wavevectors."]}, "run_times": {"this_property": ["Drawing of randomly displaced supercells: 2 s on 4 vCPUs (AMD EPYC).", "r²SCAN single point, 240 runs: from 8 s (18 atoms, 18 k-points) to 35 s (30 atoms, 15 k-points) on 4 vCPUs (AMD EPYC), summing to 73 min.", "r²SCAN single point, 8 runs: from 9 s (18 atoms, 48 k-points) to 18 s (30 atoms, 36 k-points) on 16 vCPUs (AMD EPYC), summing to 1.7 min.", "r²SCAN DFPT permittivity and Born charges with their ground state (6 atoms, 200 k-points, 1,372-point k-mesh for the density and further k-points of its own for the field's response): 48 s on 16 vCPUs (AMD EPYC).", "phono3py and FourPhonon, phonon Boltzmann transport with three-phonon scattering and randomly sampled four-phonon processes, after a fit of force constants to given forces (6 atoms, 2,210 three-phonon q-points): 6.2 min on 16 vCPUs (AMD EPYC).", "Together these used 7.2 vCPU-hours."]}}